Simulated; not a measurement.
{"material": "amorphous Si₅₂Sr₃₅Ca₁₃ oxide", "family": "silicate glasses and oxynitrides", "design": {"base": "Si", "second": "Sr", "second_percent": 35, "third": "Ca", "third_percent": 13, "fourth": null, "fourth_percent": 0, "nitrogen": 0}, "nominal_atomic_percent": {"Ca": 5.16, "O": 60.32, "Si": 20.63, "Sr": 13.89}, "method": "The learned potential PET-MAD-S 1.6 cooled 6 melts of about 101 atoms (starting temperature 3900 to 4200 K) at 86 to 93 K/ps, with its pressure corrected to DFT's, to 45% of their starting temperature, and then to 300 K in a few ps. r²SCAN+rVV10 then relaxed each glass's atoms and volume at 0 K. Springs kept the hot anions from pairing. So fast a quench leaves more disorder than a real glass has, and the composition may really crystallise or unmix. VASP then calculated the cells in r²SCAN+rVV10 at one k-point, without spin. A cell counts as relaxed if no force is over 0.15 eV/Å. A learned potential proposes how the ions follow a strain or a field, and directions in which it slides are pinned. That can leave one cell's modulus a fifth too high. The moduli are Voigt's averages, an upper bound. Neighbours are counted within 1.32 times the cation's usual distance to its three nearest anions, and their means are over the cations. The mean bond length averages each kind of bond's median. The formation energy is from the elements' crystals and molecules, whose runs had their own cutoff and k-meshes, with no correction. The electrons' responses are plain r²SCAN's. The spectrum is of independent electrons on a finer mesh, with the empty bands raised by HSE06's shift. Tauc's line is fitted where α is 30,000 to 200,000 per cm, and no gap is given where it ends well below the cells' lowest transitions. The index is at 633 nm, from ε∞ in a finite field, with that spectrum's dispersion.", "check_against_measurements": {"summary": "Against measurements on dense films and bulk glasses of oxides and oxynitrides, this method's mean error, and its root-mean-square error in a change, were: density 1% low and 5% (45 cases); Young's modulus 18% low and 21% (29 cases); index 1% high and 3% (34 cases); dielectric constant κ 3% low and 37% (76 cases); Tauc gap 13% low and 23% (31 cases, and 1 with no value). Over amorphous materials of all sorts, they were 1% high and 2% for 50 bond lengths, and 1% high and 13% for 53 coordination numbers. No formation energy or thermal conductivity was compared.", "properties": {"density": {"bar": "met", "least_change_taken_as_resolved": "12%"}, "Young's modulus": {"bar": "missed, with an error in a change of 21% (23% among films), against a bar of 11% and 64% for predicting no change", "least_change_taken_as_resolved": "26%"}, "refractive index": {"bar": "missed, with an error in a change of 4.1% among films, against a bar of 3.5% and 19% for predicting no change", "least_change_taken_as_resolved": "7%"}, "dielectric constant κ": {"bar": "missed, with an error in a change of 37% (45% among films), against a bar of 15% and 90% for predicting no change", "least_change_taken_as_resolved": "57%"}, "Tauc gap": {"bar": "missed, with an error in a change of 23%, against a bar of 9% and 39% for predicting no change", "least_change_taken_as_resolved": "26%"}, "mean bond length": {"bar": "missed, with an error in a change of 2.7% among films, against a bar of 2% and 22% for predicting no change", "least_change_taken_as_resolved": "4%"}, "mean coordination number": {"bar": "missed, with an error in a change of 13% (15% among films), against a bar of 10% and 69% for predicting no change", "least_change_taken_as_resolved": "17%"}}}, "density_g_per_cm3": {"mean": 3.375, "standard_error": 0.036, "cells": 6}, "youngs_modulus_gpa": {"mean": 70.948, "standard_error": 1.798, "cells": 5}, "refractive_index": {"mean": 1.636, "standard_error": 0.01, "cells": 4}, "static_dielectric_constant": {"mean": 8.482, "standard_error": 0.242, "cells": 4}, "tauc_gap_ev": {"mean": 6.158, "standard_error": 0.008, "cells": 4}, "mean_coordination": {"mean": 5.258, "standard_error": 0.047, "cells": 6}, "mean_bond_length_angstrom": {"mean": 2.176, "standard_error": 0.007, "cells": 6}, "formation_energy_ev_per_atom": {"mean": -3.2, "standard_error": 0.004, "cells": 6}, "reuss_lower_bound_on_youngs_modulus_gpa": 65.971, "neighbours": {"Ca": {"O": {"number": 5.742, "median_distance_angstrom": 2.35}}, "O": {"Ca": {"number": 0.488, "median_distance_angstrom": 2.35}, "Si": {"number": 1.37, "median_distance_angstrom": 1.633}, "Sr": {"number": 1.6, "median_distance_angstrom": 2.589}}, "Si": {"O": {"number": 4.0, "median_distance_angstrom": 1.633}}, "Sr": {"O": {"number": 6.952, "median_distance_angstrom": 2.589}}}, "spectrum": {"note": "Near and below the gap it includes the defect states that so fast a quench leaves.", "photon_energy_ev": [5.2, 5.7, 6.2, 6.7, 7.2, 7.7, 8.2, 8.7, 9.2], "epsilon_2": [0.0, 0.008, 0.03, 0.124, 0.271, 0.541, 0.901, 1.389, 1.976]}, "notes_on_the_results": {"remarks": ["Cell 5 gave no elastic constants. They came out unstable, which this method's noise can cause.", "HSE06's highest filled and lowest empty levels at Γ, which may be a defect's, lie 5.75, 5.33, 5.29, 5.36 eV apart in the cells. It puts the six levels on each side of the gap 1.13 eV further apart, on average, than r²SCAN does.", "Tauc's line is fitted to the cells' mean r²SCAN spectrum of independent electrons, raised by that much, where α is 30,000 to 200,000 cm⁻¹. α first reaches 10,000 cm⁻¹ at 6.35 eV and 100,000 cm⁻¹ at 7.65 eV.", "The cells' own indices are 1.642, 1.642, 1.651, 1.607, and those cells' mean density is 3.391 g/cm³."]}, "run_times": ["melt and quench on the learned potential PET-MAD-S 1.6 (with VASP's single points, to correct its pressure), 6 runs (98 to 103 atoms): 4,469 to 6,428 s each on 4 vCPUs (AMD EPYC).", "r²SCAN+rVV10 relaxation in VASP, 6 runs (98 to 103 atoms): 410 to 1,297 s each on 16 vCPUs (AMD EPYC).", "r²SCAN response to a field in VASP, 4 runs (98 to 101 atoms): 1,320 to 2,485 s each on 16 vCPUs (AMD EPYC, Intel Xeon).", "r²SCAN+rVV10 force constants in VASP, 4 runs (98 to 101 atoms): 682 to 1,134 s each on 16 vCPUs (AMD EPYC).", "r²SCAN+rVV10 elastic constants in VASP, 5 runs (98 to 101 atoms): 797 to 1,957 s each on 16 vCPUs (AMD EPYC).", "HSE06 levels in VASP, 4 runs (98 to 101 atoms): 187 to 244 s each on 16 vCPUs (AMD EPYC, Intel Xeon).", "r²SCAN optical spectrum in VASP, 4 runs (98 to 101 atoms): 752 to 1,044 s each on 16 vCPUs (AMD EPYC, Intel Xeon).", "r²SCAN+rVV10 elastic constants in VASP, with no result: 1,032 s on 16 vCPUs (AMD EPYC)."]}